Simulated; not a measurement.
{"formula": "Mg14MnCrO16", "space_group": "Pmmm", "property": "effective masses", "method": {"name": "r²SCAN+U without spin–orbit coupling or phonons, as the bare bands' conductivity masses, averaged over each edge's carriers at 300 K", "program": "The DFT code and BoltzTraP2 26.3.1"}, "notes": ["A carrier's mass is the harmonic mean over directions.", "The distance to the next band is the least at one k-point, among the states within 0.1 eV of the edge.", "The moments are held in their order, which a real crystal may have lost at 300 K. Another order, even of nearly the same energy, can halve or double a heavy mass.", "Values are capped at 50 mₑ. A heavier mass is only rough, and the interpolation's noise can make it far too light.", "The calculated cell is nearly 64 copies of a smaller one. That folds the bands, so the next band can be the same one, brought from another wavevector.", "These masses can depend strongly on the U, and with the same U two codes differed by a quarter in one of our tests. Real carriers in such a crystal may hop as small polarons, which are left out.", "The remaining notes are on the crystal's structure and ground state.", "In our tests on oxides, the gap in r²SCAN with a U missed measured ones by 0.5 eV on average, and was about as often too wide as too narrow.", "r²SCAN+U can choose the wrong magnetic order, or give one to a crystal that really has none.", "With a U, an order of the d orbitals can distort a crystal far more than it really does."], "caution": "Some of these results are doubtful; see the notes after them.", "structure": {"cell": {"a": 4.23, "b": 8.41, "c": 8.563}, "sites": [["Mg", "1a", 0, 0, 0], ["Mg", "1g", 0, 0.5, 0.5], ["Mg", "2o", 0.5, 0.2503, 0], ["Mg", "2p", 0.5, 0.252, 0.5], ["Mg", "2s", 0.5, 0, 0.2476], ["Mg", "2t", 0.5, 0.5, 0.2535], ["Mg", "4u", 0, 0.252, 0.2512], ["Mn", "1c", 0, 0, 0.5], ["Cr", "1e", 0, 0.5, 0], ["O", "1b", 0.5, 0, 0], ["O", "1d", 0.5, 0, 0.5], ["O", "1f", 0.5, 0.5, 0], ["O", "1h", 0.5, 0.5, 0.5], ["O", "2m", 0, 0.2525, 0], ["O", "2n", 0, 0.2545, 0.5], ["O", "2q", 0, 0, 0.2408], ["O", "2r", 0, 0.5, 0.263], ["O", "4v", 0.5, 0.2498, 0.2496]], "relaxed_in": "r²SCAN+U (U = 1.7 eV on Mn and 1 eV on Cr)", "starting_structure": "a calculated one from the Materials Project"}, "values": {"electron_mass_mₑ": 2.9, "electron_masses_by_direction_mₑ": {"along a": 0.98, "along c": "over 50", "along b": "over 50"}, "electron_density_of_states_mass_mₑ": 4.4, "effective_density_of_conduction_states_at_300_K_per_cm3": 2.3e+20, "distance_to_the_next_conduction_band_of_its_spin_eV": 0.4, "hole_mass_mₑ": 8.5, "hole_masses_by_direction_mₑ": {"along a": 2.9, "along c": "over 50", "along b": "over 50"}, "hole_density_of_states_mass_mₑ": 7.1, "effective_density_of_valence_states_at_300_K_per_cm3": 4.7e+20, "distance_to_the_next_valence_band_of_its_spin_eV": 0.27}, "ground_state": {"method": "r²SCAN+U", "program": "dft", "energy_above_hull_meV_per_atom": 48, "magnetic_order": "antiferromagnetic"}, "notes_on_the_results": {"notes": ["Electrons: 0.98 mₑ along a, 130 along c and 190 along b, with a harmonic mean of 2.91. Their density-of-states mass, with all bands and valleys, is 4.37 mₑ. At the edge's own wavevector, the next band of its spin lies 1.04 eV higher. Among the states within 0.1 eV of the edge, that vertical distance falls to about 0.40 eV.", "Holes: 2.88 mₑ along a, 490 along c and 510 along b, with a harmonic mean of 8.53. Their density-of-states mass, with all bands and valleys, is 7.07 mₑ. At the edge's own wavevector, the next band of its spin lies 0.73 eV lower. Among the states within 0.1 eV of the edge, that vertical distance falls to about 0.27 eV.", "The gap of these bands, 0.88 eV, is well under HSE06's, 2.34, but HSE06 can overstate the gaps of such compounds, so either may be the nearer.", "The remaining notes are on the crystal's structure and ground state.", "The crystal's relaxation began in space group P4/mmm with 32 atoms in the primitive cell, and didn't keep that symmetry.", "The lowest calculated mixture of competing phases rests on the fitted energy of Mn, with which that metal's compounds are usually off by 0.1 eV for each of its atoms, and seldom by over 0.3. Alloys and other metal-rich compounds of Mn are left out in r²SCAN+U, and one of them might lower the mixture.", "In rougher runs, whose k-points may differ, another magnetic order lies only 3.3 meV per Mn or Cr atom above the one that is given, and has a gap in r²SCAN+U that is about 0.6 eV wider."], "on_the_method": {"known_error": "We have no test on magnets or on bands as narrow as its holes', whose masses depend strongly on the functional and the U, and whose real carriers often hop as small polarons."}}, "run_times": {"this_property": ["r²SCAN+U single point with band energies, 7 runs (128 atoms, 45 k-points, spin-polarised): from 2.3 min (bands at 2 k-points) to 36 min (bands at 320 k-points) on 16 vCPUs (Intel Xeon), summing to 1.9 h.", "BoltzTraP2, band interpolation and Boltzmann transport (128 atoms, 8 bands, 423 irreducible k-points): 7 s on 4 vCPUs (AMD EPYC).", "Together these used 30 vCPU-hours."]}}